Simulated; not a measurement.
{"material": "perovskite CaHfO₃, as a (001) film at −3% biaxial strain", "wanted": "its permittivity, soft modes and gap, as a capacitor's dielectric", "series": ["perovskite CaMO₃, as a (001) film at −3% biaxial strain: M changes", "perovskite AHfO₃, as a (001) film at −3% biaxial strain: A changes", "perovskite CaHfO₃, as a (001) film under biaxial strain: the strain changes"], "method": "Plane-wave PAW DFT in VASP 6.6.1 (a patched build, r10), at 0 K and without spin, in a neutral periodic cell, Ca₄Hf₄O₁₂. It has a cutoff of 600 eV, mostly the GW potentials, a correction for Pulay stress, and 16 k-points, moved a quarter of a step off Γ. The learned potential PET-MAD searched for distortions from 34 shaken starts, in 2 orientations, and PBEsol relaxed its lowest minimum. Each functional relaxed the atoms and the lattice itself, and went on downhill wherever a vibration at Γ was unstable, alone or with a strain, whose stiffness was taken from the learned potential. So only distortions with this cell's period were tried. The film is a bulk cell with no surfaces, which can stretch and shear out of its plane. Its strain is counted from the stress-free cell's lattice in the same functional, made cubic at its own volume, and is positive in tension. Force constants are by central differences: along all 57 directions in PBEsol, and along the soft and polar ones (13 in r²SCAN+rVV10 and 11 in the LDA) in the others, with PBEsol's between the rest. Optical permittivities and Born charges are by perturbation theory, which VASP doesn't have for meta-GGAs. So each permittivity that is labelled r²SCAN+rVV10 has that functional's structure and forces, but PBEsol's optical part and Born charges on that structure. For fields of 1 MV/cm, the atoms are relaxed at fixed strain under the field's forces on their zero-field Born charges, with the symmetry that the field leaves. Gaps are on a finer mesh through Γ. A hybrid's is for the r²SCAN+rVV10 structure, as PBEsol's gap there plus the hybrid's change from it on a coarse mesh. The dielectric-dependent hybrid is PBE0 with its share of exact exchange set to 1 over PBEsol's mean optical permittivity there.", "definitions": "Permittivities are relative and at fixed strain, for one domain with classical ions at 0 K, and have no part from moving walls, hopping defects or carriers. a, b and c are the conventional axes of the ideal perovskite structure, as this cell deforms them. Where it shears them, values along a, b and c are along the three perpendicular directions that lie nearest to them. A mean is a third of the trace. A numerical range is for every force constant being 0.1 eV/Å² stiffer or softer, and a permittivity is given as over a value where a direction that carries a dipole is too flat to resolve. The permittivity between two fields is the change in electric displacement over the change in field, each applied to the relaxed cell. An axis's soft mode is the lowest transverse vibration that gives at least a tenth of the ions' permittivity along it, or else the one that gives most. Where several give about a tenth, a slight change in the forces can change which that is. Even with no strain, a film's plane can split equal vibrations, and so their share. A negative frequency is an imaginary one. A polar distortion is one that allows a polarisation which the ions on their ideal sites wouldn't, and may be only a dopant's off-centring. Shifts are from the nearest ideal sites, less the anions' mean shift. Their polarisation has no part from the electrons, and includes that of the atoms that move around a dopant or vacancy, which isn't ferroelectricity. Space groups hold within 0.012 Å, and coordinations are Hoppe's effective ones. A cell's framework is the bonds of the cations on Hf's sites, up to 1.3 times each one's mean length. The cell counts as its phase while it keeps most of the ideal framework's bonds, gains few others, and keeps roughly its shape, so it may be tilted, distorted, or rebuilt around a dopant.", "known_errors": ["Against measurements, where the first method is judged by marks that were set beforehand. In these checks alone, a cell with any polar distortion counts as having a 1/ε of 0, since none of the measured crystals is ferroelectric.", "1/ε of zirconates, hafnates, scandates and like perovskites at room temperature, in r²SCAN+rVV10, PBEsol and the LDA: 22 values are off by a mean 10%, 13% and 11%, or with signs −2.5%, −8% and −2.3% (mark 20%). That passes.", "1/ε between undoped oxides or their axes, in r²SCAN+rVV10, PBEsol and the LDA: 20 changes are off by 23%, 24% and 26% of their mean size (mark 50%); the sign is right in 20, 20 and 20 of 20 (mark 80%). That passes. Scored again afterwards, with each polar cell's own permittivity: 20 changes are off by 24%, 26% and 26% of their mean size; the sign is right in 20, 19 and 20 of 20.", "Anatase's soft mode under strain, with no measurement on strained rutile, in r²SCAN+rVV10, PBEsol and the LDA: 3 changes are off by 113%, 121% and 62% of their mean size (mark 50%); the sign is right in 3, 3 and 3 of 3 (mark 100%). That misses.", "The permittivity in a field has no check against measurements for such oxides.", "Undoped oxides' soft modes at room temperature, in r²SCAN+rVV10, PBEsol and the LDA: 11 values are off by a mean 17%, 27% and 15%, or with signs −14%, −27% and −9% (mark 15%). That misses.", "Lattice constants from rutile to RuO₂, IrO₂ and SnO₂, in r²SCAN+rVV10, PBEsol and the LDA: 6 changes are off by 10%, 17% and 16% of their mean size (mark 20%); the sign is right in 6, 6 and 6 of 6 (mark 100%). That passes.", "Undoped oxides' lattice constants at room temperature, in r²SCAN+rVV10, PBEsol and the LDA: 12 values are off by a mean 0.2%, 0.3% and 1.2%, or with signs −0.2%, −0.3% and −1.2% (mark 0.5%). That passes.", "Undoped oxides' optical permittivity, which for the first method is PBEsol's on its structure, in r²SCAN+rVV10, PBEsol and the LDA: 7 values are off by a mean 15%, 16% and 15%, or with signs 15%, 16% and 15% (mark 10%). That misses.", "Undoped oxides' gaps, mostly optical ones, in HSE06, the dielectric-dependent hybrid, r²SCAN+rVV10, PBEsol and the LDA: 18 values are off by a mean 8%, 6%, 29%, 42% and 40%, or with signs −2.6%, 3.0%, −29%, −42% and −40% (mark 10%); 11 changes are off by 38%, 20%, 38%, 48% and 43% of their mean size (mark 50%); the sign is right in 10, 11, 10, 9 and 10 of 11 (mark 80%). That passes.", "A ferroelectric cell's permittivity is that of one frozen domain. So a dopant or strain that makes it more polar can lower it here, and yet raise it at room temperature, by bringing the Curie point nearer. No such permittivity has a check against measurements.", "A finer k-mesh moved a soft mode's force constant by up to 0.1 eV/Å² in rutile, anatase and SrTiO₃, which is about 3% of a permittivity of 100, and 30% of one of 1,000. Equivalent axes can differ by as much. Four cases were repeated whole on finer meshes, which moved their gaps by under 1%.", "In the first 63 repeats in Quantum ESPRESSO, with other potentials, PBEsol's 1/ε differed by a median 3%. Soft crystals differed more: KTaO₃'s permittivity was about 330 here and 2,500 there, and BaO's 109 and 75.", "The learned potential slightly favours polar forms. Of the first 135 cells that were searched again from another seed, two ended lower, by 1 and 4 meV per formula unit. "], "static_permittivity_normal_to_the_film": {"r²SCAN+rVV10": 30.9, "PBEsol": 34.9, "LDA": 32.6}, "static_permittivity_along_a_b_c": {"r²SCAN+rVV10": [17.5, 28.8, 30.9], "PBEsol": [18.6, 33.5, 34.9], "LDA": [17.8, 34.5, 32.6]}, "mean_static_permittivity": {"r²SCAN+rVV10": 25.7, "PBEsol": 29.0, "LDA": 28.3}, "optical_permittivity_along_a_b_c": {"PBEsol on the r²SCAN+rVV10 structure": [4.48, 4.38, 4.52], "PBEsol": [4.48, 4.38, 4.53], "LDA": [4.52, 4.42, 4.57]}, "normal to the film": {"static_permittivity's_numerical_range": {"r²SCAN+rVV10": [30.2, 31.6], "PBEsol": [34.0, 35.8], "LDA": [31.8, 33.4]}, "permittivity_between_fields_of_±1_MV_per_cm": {"r²SCAN+rVV10": 30.8, "PBEsol": 34.9, "LDA": 32.6}, "polarisation_gained_in_each_field_uC_per_cm2": {"r²SCAN+rVV10": [2.64, 2.64], "PBEsol": [3.0, 3.0], "LDA": [2.79, 2.79]}, "energy_stored_in_each_field_J_per_cm3": {"r²SCAN+rVV10": [1.32, 1.32], "PBEsol": [1.5, 1.5], "LDA": [1.4, 1.4]}}, "soft_mode_along_a_b_c_per_cm": {"r²SCAN+rVV10": [216, 81, 112], "PBEsol": [282, 75, 105], "LDA": [206, 72, 107]}, "its_share_of_the_ions'_permittivity": {"r²SCAN+rVV10": [0.11, 0.16, 0.21], "PBEsol": [0.42, 0.21, 0.27], "LDA": [0.14, 0.29, 0.27]}, "the_cell's_lowest_and_highest_optical_vibration_per_cm": {"PBEsol": [75, 830]}, "gap_eV": {"r²SCAN+rVV10": 5.0, "PBEsol": 4.39, "LDA": 4.35, "HSE06": 6.14, "dielectric-dependent hybrid": 6.65}, "dielectric-dependent_hybrid's_share_of_exact_exchange": 0.224, "space_group": {"r²SCAN+rVV10": "P2_1/m", "PBEsol": "P2_1/m", "LDA": "P2_1/m"}, "a_b_c_A": {"r²SCAN+rVV10": [3.857, 3.857, 4.061], "PBEsol": [3.855, 3.855, 4.06], "LDA": [3.819, 3.819, 4.025]}, "angles_deg": {"r²SCAN+rVV10": [90.0, 91.9, 90.0], "PBEsol": [90.0, 91.9, 90.0], "LDA": [90.0, 92.0, 90.0]}, "volume_per_formula_unit_A3": {"r²SCAN+rVV10": 60.39, "PBEsol": 60.3, "LDA": 58.68}, "mean_polar_shift_of_Hf_along_a_b_c_A": {"r²SCAN+rVV10": [0.0, 0.0, 0.0], "PBEsol": [0.0, 0.0, 0.0], "LDA": [0.0, 0.0, 0.0]}, "mean_angle_at_the_anions_that_join_octahedra_deg": {"r²SCAN+rVV10": 144.5, "PBEsol": 144.1, "LDA": 143.3}, "as_a_film": {"normal_along_a_b_c": [0.02, 0.0, 1.0], "mean_stress_in_the_plane_GPa": {"r²SCAN+rVV10": -11.5, "PBEsol": -10.9, "LDA": -11.5}, "energy_over_the_stress-free_cell_meV_per_formula_unit": {"r²SCAN+rVV10": 131.6, "PBEsol": 124.4, "LDA": 127.0}}, "what_explains_them_in_r²SCAN+rVV10": {"by_element": {"Ca": {"mean_bond_A": 2.397, "shortest_bond_A": 2.262, "coordination": 6.4, "largest_shift_A": 0.32, "mean_PBEsol_born_charge_along_a_b_c_e": [2.43, 2.33, 2.48]}, "Hf": {"mean_bond_A": 2.058, "shortest_bond_A": 2.034, "coordination": 6.0, "largest_shift_A": 0.0, "mean_PBEsol_born_charge_along_a_b_c_e": [5.71, 5.57, 5.53]}, "O": {"largest_shift_A": 0.68, "mean_PBEsol_born_charge_along_a_b_c_e": [-2.71, -2.63, -2.67]}}, "framework's_bonds": {"ideal": 24, "lost": 0, "new": 0}, "valence_edge": {"over_the_mean_potential_at_the_oxygen_cores_eV": 121.58, "elements'_shares": {"O": 0.94, "Hf": 0.05}}, "conduction_edge": {"over_the_mean_potential_at_the_oxygen_cores_eV": 126.59, "elements'_shares": {"Hf": 0.83, "Ca": 0.09, "O": 0.08}}}, "changes": {"from": "perovskite CaHfO₃, as a (001) film at 0% biaxial strain", "1000 over the static permittivity normal to the film": {"r²SCAN+rVV10": -10.2, "PBEsol": -10.4, "LDA": -11.1, "methods_agree_on_the_sign": "yes"}, "1000 over the mean static permittivity": {"r²SCAN+rVV10": 2.3, "PBEsol": 2.1, "LDA": 0.9, "methods_agree_on_the_sign": "yes"}, "the permittivity between fields of ±1 MV/cm normal to the film": {"r²SCAN+rVV10": 7.4, "PBEsol": 9.3, "LDA": 8.7, "methods_agree_on_the_sign": "yes"}, "the gap, in eV": {"r²SCAN+rVV10": -0.05, "PBEsol": -0.06, "LDA": -0.08, "HSE06": -0.03, "dielectric-dependent hybrid": -0.04, "methods_agree_on_the_sign": "yes"}}, "r²SCAN+rVV10_structure": {"cell_A": [[3.724, 0.0, 4.059], [-3.99, 0.0, 4.059], [0.0, -7.714, 0.0]], "fractional_positions": {"Ca": "0.0073 0.0541 0.5000; 0.9927 0.9459 0.0000; 0.4813 0.5543 0.5000; 0.5187 0.4457 0.0000", "Hf": "0.0000 0.5000 0.7500; 0.0000 0.5000 0.2500; 0.5000 0.0000 0.7500; 0.5000 0.0000 0.2500", "O": "0.8862 0.4648 0.5000; 0.1138 0.5352 0.0000; 0.3035 0.3001 0.6861; 0.6137 0.9492 0.5000; 0.3035 0.3001 0.3139; 0.3863 0.0508 0.0000; 0.1983 0.7994 0.6975; 0.1983 0.7994 0.3025; 0.8017 0.2006 0.8025; 0.6965 0.6999 0.8139; 0.8017 0.2006 0.1975; 0.6965 0.6999 0.1861"}}, "run_times": ["a search with the learned potential PET-MAD, 2 runs (20 atoms): 56 to 84 s each on 16 vCPUs (AMD EPYC, Intel Xeon).", "PBEsol relaxation in VASP, 4 runs (20 atoms): 111 to 227 s each on 16 vCPUs (AMD EPYC).", "PBEsol forces on displaced atoms in VASP, 5 runs (20 atoms): 459 to 1,204 s each on 16 vCPUs (AMD EPYC, Intel Xeon).", "r²SCAN+rVV10 relaxation in VASP, 2 runs (20 atoms): 479 to 703 s each on 16 vCPUs (AMD EPYC, Intel Xeon).", "PBEsol permittivity and Born charges by perturbation theory in VASP, 3 runs (20 atoms): 361 to 562 s each on 16 vCPUs (AMD EPYC, Intel Xeon).", "r²SCAN+rVV10 forces on displaced atoms in VASP, 6 runs (20 atoms): 383 to 814 s each on 16 vCPUs (AMD EPYC, Intel Xeon).", "r²SCAN+rVV10 relaxation under constant forces in VASP (20 atoms): 851 s on 16 vCPUs (AMD EPYC).", "r²SCAN+rVV10 levels on a fine mesh in VASP (20 atoms): 289 s on 16 vCPUs (AMD EPYC).", "PBEsol relaxation under constant forces in VASP (20 atoms): 140 s on 16 vCPUs (AMD EPYC).", "PBEsol levels on a fine mesh in VASP, 3 runs (20 atoms): 119 to 204 s each on 16 vCPUs (AMD EPYC, Intel Xeon).", "LDA relaxation in VASP, 2 runs (20 atoms): 231 to 279 s each on 16 vCPUs (AMD EPYC).", "LDA forces on displaced atoms in VASP, 3 runs (20 atoms): 153 to 613 s each on 16 vCPUs (AMD EPYC).", "LDA permittivity and Born charges by perturbation theory in VASP (20 atoms): 466 s on 16 vCPUs (AMD EPYC).", "LDA relaxation under constant forces in VASP (20 atoms): 158 s on 16 vCPUs (AMD EPYC).", "LDA levels on a fine mesh in VASP (20 atoms): 135 s on 16 vCPUs (AMD EPYC).", "HSE06 single point in VASP, 2 runs (20 atoms): 306 to 391 s each on 32 vCPUs (AMD EPYC, Intel Xeon).", "dielectric-dependent hybrid single point in VASP (20 atoms): 286 s on 32 vCPUs (AMD EPYC)."]}